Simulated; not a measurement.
{"series": "Crystals of M(C6H5O)(C5H5) (C6H5O is [O-]C=C1C=CC=C1; C5H5 is c1cc[cH-]c1)", "what_changes": "the metal M, or the crystal's form", "about": "These values are gathered from the members' own records, and the series may have further members that aren't given here. A pair of members is compared in the methods that have both. The methods disagree on it if two put it in opposite orders, each by more than any stated margin, and it's otherwise too close to tell if one is within that margin. Signs are counted likewise. A percentage is null where the mean size is within the margin. Agreement between methods doesn't show that they're right.", "quantities": [{"quantity": "the static energy of sublimation, in kJ/mol", "methods_and_checks": ["Plane-wave PAW DFT in VASP 6.6.1, at 520 eV, without spin–orbit coupling. rev-vdW-DF2 relaxed the crystal, with its cell and in its starting symmetry unless a mode at Γ proved clearly unstable, and the free molecule. r²SCAN-D4, r²SCAN+rVV10 and, in all but the dearest crystals, PBE0-D4 are single points on those structures. The compound is taken to stay this crystal and to evaporate whole: melting, other crystal forms, the loss of a ligand and decomposition weren't calculated, so a value doesn't show that it can be sublimed. In a check against measurements, rev-vdW-DF2 met our marks for enthalpies and temperatures, but missed our mark for changes between like compounds. They're mostly halides, carbonyls, cyclopentadienyls and β-diketonates, with no amide or alkoxide. Some vibrations, single points and gases' shapes were redone after its first scores. On 69 measured crystals the enthalpy's mean error was 13% in rev-vdW-DF2, 13% in r²SCAN-D4, 19% in r²SCAN+rVV10 and 11% in PBE0-D4, with biases of +8%, +3%, +17% and +3%. Part of that is the measurements', as two of one compound differ by 13% on average, in the 39 that have several. In rev-vdW-DF2 the change between 92 like pairs was off by 14 kJ/mol (81% of its mean size), with the right sign in 40 of the 53 changes of 10 kJ/mol or more. On 29, the kelvins at which a measured pressure is reached were off by 8%, 12%, 8% and 12%, in that order of methods, and the pressures by a mean 1.0, 1.6, 1.0 and 1.7 powers of ten. For the 16 metal-organics, hypothetical packings included, log10 of the calculated pressure over the measured one averaged +1.2, +1.9, +0.1 and +2.4, and 9 M(acac)3's entropies of sublimation were 12 to 20% too high, which r²SCAN+rVV10's high enthalpies offset. Hypothetical packings were off by 24% in 25 enthalpies and 15% in 6 temperatures, in rev-vdW-DF2. The worst temperature, ZrBr4's, was off by -44%."], "members": [{"member": "Fe(C6H5O)(C5H5) in P2_12_12_1, COD 1504360", "rev-vdW-DF2": 98.7, "r²SCAN-D4": 91.9, "r²SCAN+rVV10": 105.2, "PBE0-D4": 88.3}, {"member": "Ru(C6H5O)(C5H5) in P2_12_12_1, hypothetical, packed as its analogue in COD 1504360", "rev-vdW-DF2": 102.7, "r²SCAN-D4": 95.9, "r²SCAN+rVV10": 110.2, "PBE0-D4": 92.1}], "agreement": {"margin": 2.0, "all methods": {"on_each_member's_sign": {"agree": 2, "disagree": 0}, "on_each_pair's_order": {"agree": 1, "disagree": 0}}, "r²SCAN-D4 against rev-vdW-DF2": {"on_each_member's_sign": {"agree": 2, "disagree": 0}, "on_each_pair's_order": {"agree": 1, "disagree": 0}, "mean_difference": -6.8, "mean_absolute_difference_as_percent_of_the_mean_size": 6.8, "mean_absolute_difference_in_changes_between_members_as_percent_of_their_mean_size": 0.0}, "r²SCAN+rVV10 against rev-vdW-DF2": {"on_each_member's_sign": {"agree": 2, "disagree": 0}, "on_each_pair's_order": {"agree": 1, "disagree": 0}, "mean_difference": 7.0, "mean_absolute_difference_as_percent_of_the_mean_size": 7.0, "mean_absolute_difference_in_changes_between_members_as_percent_of_their_mean_size": 25.0}, "PBE0-D4 against rev-vdW-DF2": {"on_each_member's_sign": {"agree": 2, "disagree": 0}, "on_each_pair's_order": {"agree": 1, "disagree": 0}, "mean_difference": -10.5, "mean_absolute_difference_as_percent_of_the_mean_size": 10.4, "mean_absolute_difference_in_changes_between_members_as_percent_of_their_mean_size": 5.0}}}, {"quantity": "the temperature at which the crystal's vapour pressure is 133 Pa, in K", "methods_and_checks": ["Plane-wave PAW DFT in VASP 6.6.1, at 520 eV, without spin–orbit coupling. rev-vdW-DF2 relaxed the crystal, with its cell and in its starting symmetry unless a mode at Γ proved clearly unstable, and the free molecule. r²SCAN-D4, r²SCAN+rVV10 and, in all but the dearest crystals, PBE0-D4 are single points on those structures. The compound is taken to stay this crystal and to evaporate whole: melting, other crystal forms, the loss of a ligand and decomposition weren't calculated, so a value doesn't show that it can be sublimed. Every method shares rev-vdW-DF2's harmonic vibrations. The crystal has no thermal expansion or disorder, which overstates the entropy of sublimation and the pressure. The gas is ideal, with one conformer and any mirror image. Above its melting point the real pressure is the liquid's, which is lower. In a check against measurements, rev-vdW-DF2 met our marks for enthalpies and temperatures, but missed our mark for changes between like compounds. They're mostly halides, carbonyls, cyclopentadienyls and β-diketonates, with no amide or alkoxide. Some vibrations, single points and gases' shapes were redone after its first scores. On 69 measured crystals the enthalpy's mean error was 13% in rev-vdW-DF2, 13% in r²SCAN-D4, 19% in r²SCAN+rVV10 and 11% in PBE0-D4, with biases of +8%, +3%, +17% and +3%. Part of that is the measurements', as two of one compound differ by 13% on average, in the 39 that have several. In rev-vdW-DF2 the change between 92 like pairs was off by 14 kJ/mol (81% of its mean size), with the right sign in 40 of the 53 changes of 10 kJ/mol or more. On 29, the kelvins at which a measured pressure is reached were off by 8%, 12%, 8% and 12%, in that order of methods, and the pressures by a mean 1.0, 1.6, 1.0 and 1.7 powers of ten. For the 16 metal-organics, hypothetical packings included, log10 of the calculated pressure over the measured one averaged +1.2, +1.9, +0.1 and +2.4, and 9 M(acac)3's entropies of sublimation were 12 to 20% too high, which r²SCAN+rVV10's high enthalpies offset. Hypothetical packings were off by 24% in 25 enthalpies and 15% in 6 temperatures, in rev-vdW-DF2. The worst temperature, ZrBr4's, was off by -44%."], "members": [{"member": "Fe(C6H5O)(C5H5) in P2_12_12_1, COD 1504360", "rev-vdW-DF2": 356.0, "r²SCAN-D4": 329.0, "r²SCAN+rVV10": 381.0, "PBE0-D4": 316.0}, {"member": "Ru(C6H5O)(C5H5) in P2_12_12_1, hypothetical, packed as its analogue in COD 1504360", "rev-vdW-DF2": 364.0, "r²SCAN-D4": 338.0, "r²SCAN+rVV10": 392.0, "PBE0-D4": 323.0}], "agreement": {"margin": 5.0, "all methods": {"on_each_member's_sign": {"agree": 2, "disagree": 0}, "on_each_pair's_order": {"agree": 1, "disagree": 0}}, "r²SCAN-D4 against rev-vdW-DF2": {"on_each_member's_sign": {"agree": 2, "disagree": 0}, "on_each_pair's_order": {"agree": 1, "disagree": 0}, "mean_difference": -26.5, "mean_absolute_difference_as_percent_of_the_mean_size": 7.4, "mean_absolute_difference_in_changes_between_members_as_percent_of_their_mean_size": 12.5}, "r²SCAN+rVV10 against rev-vdW-DF2": {"on_each_member's_sign": {"agree": 2, "disagree": 0}, "on_each_pair's_order": {"agree": 1, "disagree": 0}, "mean_difference": 26.5, "mean_absolute_difference_as_percent_of_the_mean_size": 7.4, "mean_absolute_difference_in_changes_between_members_as_percent_of_their_mean_size": 37.5}, "PBE0-D4 against rev-vdW-DF2": {"on_each_member's_sign": {"agree": 2, "disagree": 0}, "on_each_pair's_order": {"agree": 1, "disagree": 0}, "mean_difference": -40.5, "mean_absolute_difference_as_percent_of_the_mean_size": 11.2, "mean_absolute_difference_in_changes_between_members_as_percent_of_their_mean_size": 12.5}}}]}